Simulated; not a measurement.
{"series": "Reductive elimination of H–Cl from MHCl4, in the gas", "what_changes": "the central atom, M", "about": "These values are gathered from the members' own records, and the series may have further members that aren't given here. A pair of members is compared in the methods that have both. The methods disagree on it if two put it in opposite orders, each by more than any stated margin, and it's otherwise too close to tell if one is within that margin. Signs are counted likewise. A percentage is null where the mean size is within the margin. Agreement between methods doesn't show that they're right.", "quantities": [{"quantity": "the reaction's enthalpy at 298 K, in kJ/mol", "methods_and_checks": ["Single points, in Gaussian bases, on PBE0-D3(BJ) structures, with shared vibrational and spin–orbit terms. CCSD(T) is in a triple-zeta basis, with MP2's correction to quadruple zeta. A member may never have been made. The check that follows covers only the members that are marked as within it. On 16 measured enthalpies of reductive elimination (of H2, CH4, SiH4 or a halogen, mostly from groups 13 and 14), ωB97M-V is off by a mean of 11 kJ/mol (3.7%), and passes the marks that were set beforehand."], "members": [{"member": "NbHCl4", "note": "In ωB97M-V, the saddle is a mixture of spins (⟨S²⟩ is 0.67, against 0.00 for a pure singlet), and its energy isn't corrected for that.", "ωB97M-V": 145.9, "PBE0-D3(BJ)": 161.3, "r²SCAN-D4": 184.0, "ωB97M(2)": 159.4, "CCSD(T)": 160.7}, {"member": "TaHCl4", "note": "In ωB97M-V, TaCl3 is a mixture of spins (⟨S²⟩ is 0.44, against 0.00 for a pure singlet), and its energy isn't corrected for that. The methods disagree on the spin of TaCl3: the triplet is lower in PBE0-D3(BJ). Every value is for the singlet. Its own record has more doubts.", "ωB97M-V": 223.0, "PBE0-D3(BJ)": 244.9, "r²SCAN-D4": 252.5, "ωB97M(2)": 236.4, "CCSD(T)": 228.9}, {"member": "MoHCl4", "note": "ωB97M-V's barrier is 28 kJ/mol below CCSD(T)'s 116 (both electronic), so the main value is unsure. Its own record has more doubts.", "ωB97M-V": 16.1, "PBE0-D3(BJ)": 35.5, "r²SCAN-D4": 66.5, "ωB97M(2)": 36.6, "CCSD(T)": 30.8}, {"member": "WHCl4", "note": "In ωB97M-V, the saddle is a mixture of spins (⟨S²⟩ is 1.31, against 0.75 for a pure doublet), and its energy isn't corrected for that. Its own record has more doubts.", "ωB97M-V": 114.7, "PBE0-D3(BJ)": 128.7, "r²SCAN-D4": 150.5, "ωB97M(2)": 131.9, "CCSD(T)": 121.3}], "agreement": {"margin": 4.0, "all methods": {"on_each_member's_sign": {"agree": 4, "disagree": 0}, "on_each_pair's_order": {"agree": 6, "disagree": 0}}, "PBE0-D3(BJ) against ωB97M-V": {"on_each_member's_sign": {"agree": 4, "disagree": 0}, "on_each_pair's_order": {"agree": 6, "disagree": 0}, "mean_difference": 17.7, "mean_absolute_difference_as_percent_of_the_mean_size": 14.1, "mean_absolute_difference_in_changes_between_members_as_percent_of_their_mean_size": 4.2}, "r²SCAN-D4 against ωB97M-V": {"on_each_member's_sign": {"agree": 4, "disagree": 0}, "on_each_pair's_order": {"agree": 6, "disagree": 0}, "mean_difference": 38.4, "mean_absolute_difference_as_percent_of_the_mean_size": 30.8, "mean_absolute_difference_in_changes_between_members_as_percent_of_their_mean_size": 10.0}, "ωB97M(2) against ωB97M-V": {"on_each_member's_sign": {"agree": 4, "disagree": 0}, "on_each_pair's_order": {"agree": 6, "disagree": 0}, "mean_difference": 16.2, "mean_absolute_difference_as_percent_of_the_mean_size": 12.9, "mean_absolute_difference_in_changes_between_members_as_percent_of_their_mean_size": 3.8}, "CCSD(T) against ωB97M-V": {"on_each_member's_sign": {"agree": 4, "disagree": 0}, "on_each_pair's_order": {"agree": 6, "disagree": 0}, "mean_difference": 10.5, "mean_absolute_difference_as_percent_of_the_mean_size": 8.4, "mean_absolute_difference_in_changes_between_members_as_percent_of_their_mean_size": 5.3}}}, {"quantity": "the saddle point's enthalpy over the separate reactants at 298 K, in kJ/mol", "methods_and_checks": ["Single points, in Gaussian bases, on PBE0-D3(BJ) structures, with shared vibrational and spin–orbit terms. CCSD(T) is in a triple-zeta basis, with MP2's correction to quadruple zeta. A member may never have been made. The check that follows covers only the members that are marked as within it. A check on 9 measured activation energies (of β-hydride elimination from alkyls of B, Al and Ga, and of the decay of SiH4, Si2H6 and GeH4) missed its marks, as only 5 gave a saddle in PBE0. With ωB97M-V added for such saddles, 9 of the same cases give one, and ωB97M-V is off by a mean of 10 kJ/mol (6.3%), and most on Si2H6, whose saddle lies under its products. Its changes between like molecules are 83% off, and too few are clear for a verdict."], "members": [{"member": "NbHCl4", "note": "PBE0-D3(BJ) gave no saddle here that could be followed down to both sides, so for this barrier the structures and vibrations of the saddle and the reactants are ωB97M-V's. The saddle is a singlet, and leads to products of that spin or to their complex. Reaching the triplet product needs a change of spin, and a saddle in that spin may lie lower. In ωB97M-V, the saddle is a mixture of spins (⟨S²⟩ is 0.67, against 0.00 for a pure singlet), and its energy isn't corrected for that.", "ωB97M-V": 160.7, "PBE0-D3(BJ)": 172.3, "r²SCAN-D4": 186.5, "ωB97M(2)": 176.4, "CCSD(T)": 185.2}, {"member": "TaHCl4", "note": "In ωB97M-V, TaCl3 is a mixture of spins (⟨S²⟩ is 0.44, against 0.00 for a pure singlet), and its energy isn't corrected for that. The DFT code warned of the saddle in ωB97M-V (changed spin), so that method's value is less sure. The DFT code warned of the saddle in ωB97M(2) (changed spin), so that method's value is less sure. The DFT code warned of the saddle in r²SCAN-D4 (changed spin), so that method's value is less sure. Its own record has more doubts.", "ωB97M-V": 236.2, "PBE0-D3(BJ)": 241.2, "r²SCAN-D4": 242.8, "ωB97M(2)": 241.6, "CCSD(T)": 236.8}, {"member": "MoHCl4", "note": "The saddle is a doublet, and leads to products of that spin or to their complex. Reaching the quartet product needs a change of spin, and a saddle in that spin may lie lower. ωB97M-V's barrier is 28 kJ/mol below CCSD(T)'s 116 (both electronic), so the main value is unsure. In ωB97M-V, the saddle is a mixture of spins (⟨S²⟩ is 1.15, against 0.75 for a pure doublet), and its energy isn't corrected for that. The DFT code warned of the saddle in CCSD(T) (excited root, other roots), so that method's value is less sure.", "ωB97M-V": 82.2, "PBE0-D3(BJ)": 100.5, "r²SCAN-D4": 117.8, "ωB97M(2)": 100.8, "CCSD(T)": 110.3}, {"member": "WHCl4", "note": "The saddle is a doublet, and leads to products of that spin or to their complex. Reaching the quartet product needs a change of spin, and a saddle in that spin may lie lower. In ωB97M-V, the saddle is a mixture of spins (⟨S²⟩ is 1.31, against 0.75 for a pure doublet), and its energy isn't corrected for that. CCSD(T) is unsure for the saddle, whose T1 diagnostic is 0.041. The DFT code warned of the saddle in CCSD(T) (excited root, other roots), so that method's value is less sure.", "ωB97M-V": 161.6, "PBE0-D3(BJ)": 180.2, "r²SCAN-D4": 190.0, "ωB97M(2)": 178.4, "CCSD(T)": 180.3}], "agreement": {"margin": 4.0, "all methods": {"on_each_member's_sign": {"agree": 4, "disagree": 0}, "on_each_pair's_order": {"agree": 5, "disagree": 1}}, "PBE0-D3(BJ) against ωB97M-V": {"on_each_member's_sign": {"agree": 4, "disagree": 0}, "on_each_pair's_order": {"agree": 5, "disagree": 0, "too_close_to_tell": 1}, "mean_difference": 13.4, "mean_absolute_difference_as_percent_of_the_mean_size": 8.4, "mean_absolute_difference_in_changes_between_members_as_percent_of_their_mean_size": 10.3}, "r²SCAN-D4 against ωB97M-V": {"on_each_member's_sign": {"agree": 4, "disagree": 0}, "on_each_pair's_order": {"agree": 5, "disagree": 0, "too_close_to_tell": 1}, "mean_difference": 24.1, "mean_absolute_difference_as_percent_of_the_mean_size": 15.0, "mean_absolute_difference_in_changes_between_members_as_percent_of_their_mean_size": 19.4}, "ωB97M(2) against ωB97M-V": {"on_each_member's_sign": {"agree": 4, "disagree": 0}, "on_each_pair's_order": {"agree": 5, "disagree": 0, "too_close_to_tell": 1}, "mean_difference": 14.1, "mean_absolute_difference_as_percent_of_the_mean_size": 8.8, "mean_absolute_difference_in_changes_between_members_as_percent_of_their_mean_size": 8.8}, "CCSD(T) against ωB97M-V": {"on_each_member's_sign": {"agree": 4, "disagree": 0}, "on_each_pair's_order": {"agree": 5, "disagree": 0, "too_close_to_tell": 1}, "mean_difference": 18.0, "mean_absolute_difference_as_percent_of_the_mean_size": 11.2, "mean_absolute_difference_in_changes_between_members_as_percent_of_their_mean_size": 19.1}}}]}